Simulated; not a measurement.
{"formula": "CaZn2In", "space_group": "Fm-3m", "property": "plasma frequency and Fermi velocity", "method": {"name": "r²SCAN", "program": "The DFT code and BoltzTraP2 26.3.1", "known_error": "In our tests on 28 metals, its plasma frequencies missed the measured ones by 13% in the median and were mostly too high, most of all in the magnets Fe and FeSn, at 1.7 and 2.6 times the measured."}, "notes": ["BoltzTraP2 interpolated the bands from 560 irreducible k-points. The sums over the Fermi surface are at 300 K, without spin–orbit coupling. The plasma frequency is Drude's, unscreened. All electrons are taken to have one mean free path λ, which isn't calculated. Correlations that make electrons heavier are left out."], "values": {"plasma_frequency_eV": 6.83, "rms_fermi_velocity_1e5_m_per_s": 11.5, "resistivity_times_mean_free_path_1e-16_ohm_m2": 12.2}, "structure": {"cell": {"a": 6.866}, "sites": [["Ca", "4a", 0, 0, 0], ["Zn", "8c", 0.25, 0.25, 0.25], ["In", "4b", 0.5, 0.5, 0.5]], "relaxed_in": "r²SCAN", "starting_structure": "a calculated one from the Alexandria database"}, "ground_state": {"method": "r²SCAN", "program": "dft", "energy_above_hull_meV_per_atom": 140, "magnetic_order": "none"}, "notes_on_the_results": {"notes": ["On their own k-mesh, these sums have 0.27 states per eV and atom at the Fermi level."]}, "run_times": {"this_property": ["r²SCAN single point with band energies, 7 runs (4 atoms, 8×8×8 k-mesh): from 7 s (bands at 45 k-points) to 17 s (bands at 320 k-points) on 4 vCPUs (Intel Xeon), summing to 85 s.", "BoltzTraP2, band interpolation and Boltzmann transport, 4 runs (4 atoms, 4 bands): from 8 s (104 irreducible k-points) to 11 s (560 irreducible k-points) on 4 vCPUs (Intel Xeon), summing to 37 s.", "Together these used 8.1 vCPU-minutes."]}}